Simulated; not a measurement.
{"formula": "BiSnBS4", "space_group": "P2_1", "property": "point defect", "of": {"defect": "Zr on Bi's site"}, "method": {"name": "r²SCAN+rVV10 supercell at one k-point, searched from several starting structures in PBEsol, corrected for its size, and set against HSE06's band edges", "program": "VASP 6.6.1, with our DFT code for the band edges and the permittivity, and pydefect 0.10.1 for the correction"}, "notes": ["Charges from +1 to −3 were calculated, in a supercell of 56 atoms whose images lie 11.2 Å apart. There, at one mean-value k-point, away from Γ, VASP relaxed 20 defect structures with PBEsol, and then, with r²SCAN+rVV10, the best at each charge that the defect held. A relaxation stops, often at its first step in the second functional, once it is predicted to gain under 4 meV more in the first or 8 meV in the second, and that gain is counted. One that runs out of steps may have up to 50 meV left. The size correction (after Kumagai and Oba) uses a static permittivity of 11 to 56 by axis.", "The remaining notes are on the crystal's structure and ground state.", "Without spin–orbit coupling, the gap in r²SCAN+rVV10 of a compound of Pb, Bi or Po can be far wider than the real one, as it is in PbTe and Bi₂Te₃.", "With spin–orbit coupling a gap in r²SCAN+rVV10 is usually too narrow, so it needn't be nearer the real one than the gap without."], "caution": "Some of these results are doubtful; see the notes after them.", "values": {"host_band_gap_eV": 2.05, "stable_charges": null, "transition_levels": [{"charges": "+1/0", "above_valence_band_eV": null, "below_conduction_band_eV": null}, {"charges": "0/-1", "above_valence_band_eV": null, "below_conduction_band_eV": null}, {"charges": "-1/-2", "above_valence_band_eV": 1.97, "below_conduction_band_eV": 0.08}, {"charges": "-2/-3", "above_valence_band_eV": 2.05, "below_conduction_band_eV": 0.0}], "formation_energy_with_fermi_level_at_valence_band_top_eV": {"+1": 0.39, "0": null, "-1": 3.4, "-2": 5.37, "-3": 7.42}, "formation_energy_with_fermi_level_in_mid_gap_eV": null, "growth_for_these_energies": {"favours_the_defect": "most", "chemical_potentials_from_elements_at_0_K_eV": {"Zr": -4.3, "Bi": -0.26}, "in_equilibrium_with": ["solid BS from our own calculations", "solid ZrSnS₃ from the Materials Project"]}, "unpaired_electrons": {"+1": 0, "0": 1, "-1": null, "-2": 1, "-3": 0}}, "structure": {"cell": {"a": 5.979, "b": 6.267, "c": 9.124, "beta": 107.63}, "sites": [["Bi", "2a", 0.1919, 0, 0.355], ["Sn", "2a", 0.2301, 0.0724, 0.9426], ["B", "2a", 0.3468, 0.4963, 0.3032], ["S", "2a", 0.0651, 0.4929, 0.3398], ["S", "2a", 0.0967, 0.4801, 0.9218], ["S", "2a", 0.4931, 0.251, 0.2826], ["S", "2a", 0.5035, 0.7403, 0.2988]], "relaxed_in": "r²SCAN+rVV10", "starting_structure": "a guess, made by putting other elements into another crystal's structure, and relaxing or resizing it with learned potentials"}, "ground_state": {"method": "r²SCAN+rVV10", "program": "our DFT code", "energy_above_hull_meV_per_atom": 0, "magnetic_order": "none"}, "notes_on_the_results": {"notes": ["Aligned by the mean electrostatic potential, HSE06's valence-band top lies 0.22 eV below r²SCAN+rVV10's, and its conduction-band bottom 0.16 eV above r²SCAN+rVV10's, whose gap is 1.67 eV with the supercell's settings. These values leave out spin–orbit coupling, which narrows the ground state's gap by 0.18 eV. Unless it is said below, a deep level stays put while those edges move, so its depth changes by that edge's shift.", "The charges' crossing (+1/−1) lies 1.51 eV above the valence-band top.", "At a charge of +1, it has 6 S at 2.49 to 2.81 Å, where Bi had 3 S at 2.60 to 2.64 Å, and one S atom has moved 0.8 Å towards the defect's site. At a charge of −1, it has 1 B at 2.42 Å and 6 S at 2.56 to 2.79 Å, where Bi had 3 S at 2.60 to 2.64 Å, and lies 0.8 Å off the site, and one S atom has moved 0.7 Å towards the defect's site. At a charge of −2, with one unpaired electron and 63% of the atoms' spin on one Zr, it has 6 S at 2.54 to 2.72 Å and 2 B at 2.59 to 3.00 Å, where Bi had 3 S at 2.60 to 2.64 Å, and lies 0.7 Å off the site, and one Sn atom has moved 0.8 Å towards the defect's site. At a charge of −3, it has 1 B at 2.36 Å and 6 S at 2.58 to 2.79 Å, where Bi had 3 S at 2.60 to 2.64 Å, and lies 0.8 Å off the site, and one Sn atom has moved 1.0 Å towards the defect's site. At a charge of 0 the defect has the localised electron. 51% of its orbital is on one Zr, with 15% in all on two Bi, up to 4.8 Å away. The Zr's 6 bonds to S, of 2.49 to 2.81 Å, change by between −0.09 and +0.27 Å. The Zr moves 0.33 Å relative to those neighbours.", "The following capture's numbers are only for information, and aren't settled, since the energy of one of its two charges isn't. At a charge of 0 the defect can capture a hole from the valence-band top, which frees 1.32 eV. The atoms then move, by 7.3 amu^½ Å in mass-weighted distance, and give 0.40 eV to phonons, so the emission peaks at 0.92 eV. Of that relaxation, 0.15 eV is the correction for the cell's size, mostly for the ions' polarisation beyond it. The motion and its forces are only those within the cell. By the forces that set off that motion, the phonons' mean energy is 33 meV, and so the Huang–Rhys factor is 12. That makes the band 0.27 eV wide at half its height in the cold, and 0.36 eV at 300 K. The two states' parabolas cross 0.53 eV up, which is the classical barrier to capture without light. Any error in HSE06's gap passes into these energies.", "Where Zr has a partly filled d or f shell, its levels are less sure, since r²SCAN misplaces such a shell. The spin isn't settled, since with two unpaired electrons the charge of −1 lies only about 0.11 eV higher than with none. That near the conduction-band bottom, and at so high a charge, (−1/−2) and (−2/−3) may not lie in the gap at all, given the error of the correction for the cell's size.", "At a charge of 0 the electron is loosely trapped. In our tests such ones came out up to 1.1 eV deeper than in HSE06, so that charge's energy and levels aren't settled. That charge may be the lowest in mid-gap, so the energy there isn't settled.", "These numbers aren't settled, and are only for information. The charges that came out stable are +1, 0, −1, −2 and −3. With the Fermi level at the valence-band top, the formation energy came out at 1.71 eV at a charge of 0. A localised carrier's energy is from an orbital of the distorted cell without it, and moves with its band edge from r²SCAN to HSE06. Counted from the valence-band top, the runs put the level (+1/0) at 1.32 eV and the level (0/−1) at 1.69 eV. In mid-gap the formation energy came out at 1.42 eV.", "The level (−1/−2) lies inside r²SCAN's own conduction band, and would leave the gap if it moved with that edge to HSE06's. The level (−2/−3) lies inside r²SCAN's own conduction band, and would leave the gap if it moved with that edge to HSE06's. The charge −2 is stable by only 0.04 eV, which is within this method's error, so it may not be stable at all. Each charge's spin was chosen at a k-point that splits degenerate levels, and in PBEsol unless another came close there, so a higher one may be the true one. Only the nearest neighbours are listed, so longer bonds may be left out."], "on_the_method": {"known_error": "Twenty donors' levels were 0.15 eV from measured ones on average, but the seven deeper than 0.1 eV were 0.4 off and the worst 1.4; formation energies were 0.5 eV off for Schottky and Frenkel pairs, nearly all in halides, and a like calculation of neutral oxygen vacancies was 0.8 eV off."}}, "run_times": {"this_property": ["Our DFT code, r²SCAN single point, 2 runs (14 atoms): 10 s (30 k-points) and 26 s (120 k-points) on 4 vCPUs (AMD EPYC).", "Our DFT code, r²SCAN single point with band energies (14 atoms, 30 k-points, bands at 100 k-points): 16 s on 16 vCPUs (AMD EPYC).", "Our DFT code, r²SCAN single point with band energies, 2 runs (14 atoms, 30 k-points): 22 s (bands at 35 k-points) and 26 s (bands at 40 k-points) on 4 vCPUs (AMD EPYC).", "Our DFT code, HSE06 single point with band energies (14 atoms, 30 k-points, bands at 5 k-points): 88 s on 16 vCPUs (AMD EPYC).", "Our DFT code, r²SCAN single point with band energies (14 atoms, 60 k-points, bands at 4 k-points): 20 s on 4 vCPUs (AMD EPYC).", "Our DFT code, r²SCAN DFPT Γ-point phonons, permittivity and Born charges with their ground state (14 atoms, 60 k-points, further k-points of its own for the field's response): 61 s on 16 vCPUs (AMD EPYC).", "Our DFT code, r²SCAN DFPT Γ-point phonons with their ground state (14 atoms, 200 k-points): 87 s on 16 vCPUs (AMD EPYC).", "pydefect, finite-size charge corrections, 28 runs: 2 to 4 s each on 4 vCPUs (AMD EPYC), summing to 60 s.", "Its runs, timed or not, include those on the perfect crystal, and any on an element, but not those behind its hull of competing phases."]}}